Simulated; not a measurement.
{"title": "Infrared bands before and after a step. Dissociative adsorption, on bare bixbyite In₂O₃(111): HfCl₄ dissociates at its bond to Cl", "sort": "dissociative adsorption", "process": "Steps of this sort occur in chemical vapour and atomic layer deposition. These molecules and this surface are one of many combinations that were calculated for comparison, and need not be a working process.", "equation": "HfCl₄ → HfCl₃* + Cl*", "notation": "A star marks what is bound to the surface.", "surface": "bare bixbyite In₂O₃(111)", "molecules": ["HfCl₄, hafnium tetrachloride"], "series": [{"series": "on several surfaces: HfCl₄ dissociates at its bond to Cl", "what_changes": "the surface", "here": "bare bixbyite In₂O₃(111)"}, {"series": "on bare bixbyite In₂O₃(111): MCl₄ dissociates at its bond to Cl", "what_changes": "the central atom M", "here": "Hf"}, {"series": "on bare bixbyite In₂O₃(111): HfL₄ dissociates at its bond to L", "what_changes": "the ligand L", "here": "Cl"}], "method": {"structures": "The slab was cut from the bulk crystal, with 3 trilayers, of which the lowest is held. Its back is bare and relaxed. The cell has r²SCAN+rVV10's own lattice constants. A learned potential (or in a few steps a rule) proposed the step's product, and r²SCAN+rVV10 in our DFT code relaxed it and the surface before the step. Lower forms may exist. The periodic cell is 14.32 by 14.32 Å at 120°, with about 10 Å of vacuum along z. For this record each method relaxed all but the 40 held atoms again, in that same cell, by our quasi-Newton optimiser on VASP's forces, to 0.015 eV/Å unless a doubt says otherwise.", "dft": "Plane-wave PAW DFT in VASP 6.6.1, with a cutoff of 520 eV, the Γ point alone, Gaussian smearing of 0.01 eV, a dipole correction, and no spin unless a note says so. A value is r²SCAN+rVV10's unless it names another method.", "vibrations": "Each method's force constants are from central differences of its forces, at ±0.03 Å, or ±0.015 Å for an H on C, N, O, F or another H. Only the atoms whose positions are listed move: the added and the reacting groups, some other groups whose bond to H the step stretches, shortens or turns, and some of the atoms that hold them. The others are held in place, and atoms that a translation of the slab relates share their constants.", "bands": "A band gathers nearby modes with one assignment, and gives their summed intensity and their mean wavenumber, weighted by the intensities of r²SCAN+rVV10's modes. Another method's modes, and those with every moving H replaced by D, are matched by overlap, and left out where that is poor. Modes under 300 cm⁻¹ aren't given, nor the slab's own, nor most that are dark because like groups move out of phase. A band's coupling is the kinetic energy that the held neighbours would have as free masses, as a share of its own. It's stated from 4%, where the band is less sure, and the band is left out from 8%, or from 30% for a ligand's own motion. Some that are given still lie among the slab's own phonons, and would mix with them.", "assignments": "Our code makes the assignments, by each bond's share of the potential energy and the bends' kinetic energies. Shares are rough for bends, and for bonds in a ring or a bridge, so a name with a share under half is unsure too. “On” lists a group's bonded neighbours, and a dash says nothing of a bond's order. Symmetric and antisymmetric compare a bridge's bonds to like atoms, and otherwise the like bonds of the atom that is named first. A force constant is the Cartesian one between the bond's two atoms, along the bond, and not a valence one.", "intensities": "An intensity is the usual double-harmonic one, per mole of cells, for only the named directions of the field. The normal one is from the slope of the whole cell's dipole, so it includes the slab's screening, and is that for a field in the vacuum. The in-plane one sums both directions, from PBEsol's Born charges by perturbation theory, with no dipole correction. These are rough on so few k-points, and what their sum misses zero by is taken off the slab's own heavy atoms."}, "known_errors": ["Against 27 measured bands of groups on oxides and nitrides, mostly as powders or films, r²SCAN+rVV10's wavenumbers (with anharmonicity for stretches of H, and otherwise harmonic) are a median 1.5% off, or 27 cm⁻¹, with 11 too high. 25 are within 6%, and the worst is 9% off. Of 24 differences of 20 cm⁻¹ or more between like bands, 19 have the right sign, and their median error is 60%. 2 more measured bands couldn't be matched with a calculated one. 1 hadn't finished, and couldn't turn the verdict. That missed our marks, which were a median of 2.5%, nine in ten within 6%, four signs in five, and differences to 50%.", "Intensities weren't checked on surfaces. In 21 measured bands of 8 small gases, r²SCAN+rVV10's are a median 18% off, and lie between 0.7 and 1.6 times the measured ones, which are themselves unsure by 10 to 20%.", "On 10 structures, letting one more shell of atoms move moved the bands above 1200 cm⁻¹ by a median of under 0.1% (at most 0.9%), and moved or split the lower ones by a median 0.7% (at most 7.4%). The former's intensities of over 10 km/mol changed by a median of under 1% (at most 87%).", "On 10 structures, a cutoff of 800 eV with finer grids (or on a metal a finer k-mesh and semicore shells) moved the bands above 1200 cm⁻¹ by a median 0.4% (at most 0.9%), and moved or split the lower ones by a median 0.2% (at most 2.1%). The former's intensities of over 10 km/mol changed by a median 3% (at most 25%).", "Wavenumbers are unscaled, and are for this one structure at rest, with its periodic images moving in phase. Overtones, Fermi resonances, line widths, temperature, other conformers and sites, and coupling to groups that are held are all left out."], "after_the_step": {"moving_atoms": "HfIn₆O₂Cl₄", "modes_given": "5 of 39", "bands": [{"assignment": "Hf–O stretch of O on Hf and two In", "at": "O119", "share_percent": 74, "modes": 1, "harmonic_per_cm": {"r²SCAN+rVV10": 590, "rev-vdW-DF2": 557, "PBEsol": 576}, "normal_intensity_km_per_mol": {"r²SCAN+rVV10": 130, "rev-vdW-DF2": 100, "PBEsol": 110}, "in_plane_intensity_km_per_mol": {"PBEsol": 150}, "bond_Å": {"r²SCAN+rVV10": 1.99, "rev-vdW-DF2": 2.009, "PBEsol": 1.991}, "force_constant_eV_per_Å2": 13.7}, {"assignment": "antisymmetric In–O stretch of O on Hf and three In", "at": "O118", "share_percent": 78, "mixed_with": "In–O stretch of O on Hf and two In (21%)", "coupling_percent": 5, "modes": 1, "harmonic_per_cm": {"r²SCAN+rVV10": 468, "rev-vdW-DF2": 450, "PBEsol": 447}, "normal_intensity_km_per_mol": {"r²SCAN+rVV10": 9.5, "rev-vdW-DF2": 6.7, "PBEsol": 6.4}, "in_plane_intensity_km_per_mol": {"PBEsol": 170}, "bond_Å": {"r²SCAN+rVV10": 2.201, "rev-vdW-DF2": 2.203, "PBEsol": 2.204}, "force_constant_eV_per_Å2": 4.6}, {"assignment": "Hf–Cl stretch of Cl on Hf", "at": "Cl124", "share_percent": 64, "mixed_with": "In–O stretch of O on Hf and two In (27%)", "modes": 1, "harmonic_per_cm": {"r²SCAN+rVV10": 386, "rev-vdW-DF2": 374, "PBEsol": 376}, "normal_intensity_km_per_mol": {"r²SCAN+rVV10": 7.2, "rev-vdW-DF2": 9.6, "PBEsol": 0.1}, "in_plane_intensity_km_per_mol": {"PBEsol": 56}, "bond_Å": {"r²SCAN+rVV10": 2.316, "rev-vdW-DF2": 2.322, "PBEsol": 2.311}, "force_constant_eV_per_Å2": 15.0}, {"assignment": "In–O stretch of O on Hf and three In", "at": "O118", "share_percent": 46, "mixed_with": "In–O stretch of O on Hf and two In (25%); symmetric Hf–Cl stretch of Cl on Hf (25%)", "coupling_percent": 5, "modes": 1, "harmonic_per_cm": {"r²SCAN+rVV10": 373, "rev-vdW-DF2": 362, "PBEsol": 361}, "normal_intensity_km_per_mol": {"r²SCAN+rVV10": 14, "rev-vdW-DF2": 14, "PBEsol": 14}, "in_plane_intensity_km_per_mol": {"PBEsol": 290}, "bond_Å": {"r²SCAN+rVV10": 2.246, "rev-vdW-DF2": 2.242, "PBEsol": 2.245}, "force_constant_eV_per_Å2": 3.1}, {"assignment": "Hf–Cl stretch of Cl on Hf", "at": "Cl125", "modes": 1, "harmonic_per_cm": {"r²SCAN+rVV10": 345, "rev-vdW-DF2": 337, "PBEsol": 341}, "normal_intensity_km_per_mol": {"r²SCAN+rVV10": 24, "rev-vdW-DF2": 23, "PBEsol": 21}, "in_plane_intensity_km_per_mol": {"PBEsol": 5.0}, "bond_Å": {"r²SCAN+rVV10": 2.364, "rev-vdW-DF2": 2.367, "PBEsol": 2.354}, "force_constant_eV_per_Å2": 11.2}], "strongest_left_out_for_their_coupling": ["Hf–O stretch of O on Hf and three In", "antisymmetric In–O stretch of O on Hf and three In", "In–O stretch of O on Hf and two In"], "agreement": "rev-vdW-DF2's wavenumbers lie a mean 3.6% below r²SCAN+rVV10's, and it agrees on the order of 6 of 6 pairs of bands 20 to 200 cm⁻¹ apart. PBEsol's wavenumbers lie a mean 2.8% below r²SCAN+rVV10's, and it agrees on the order of 6 of 6 pairs of bands 20 to 200 cm⁻¹ apart.", "positions_Å": "In95 5.35 9.54 11.61; In98 5.56 15.38 11.54; In100 7.20 12.40 11.67; In102 10.76 18.58 11.72; In103 3.77 12.58 11.72; In105 9.09 15.32 11.89; O118 5.49 11.62 12.80; O119 6.71 14.12 13.01; Hf121 5.55 13.11 14.28; Cl122 9.10 17.24 13.59; Cl123 3.05 12.28 14.24; Cl124 6.95 12.02 15.77; Cl125 4.80 14.97 15.54"}, "notes": ["No bands were calculated before the step, where the reacting site has only bare atoms."], "run_times": ["r²SCAN+rVV10 relaxation in VASP, after a rough warm-up in PBEsol (125 atoms): 7,934 s on 32 vCPUs (AMD EPYC).", "r²SCAN+rVV10 force constants and dipole derivatives by finite differences in VASP, after a rough warm-up in PBEsol, 7 runs (125 atoms): 3,216 to 7,200 s each on 32 vCPUs (AMD EPYC, Intel Xeon).", "rev-vdW-DF2 relaxation in VASP, after a rough warm-up in PBEsol (125 atoms): 2,585 s on 32 vCPUs (AMD EPYC).", "rev-vdW-DF2 force constants and dipole derivatives by finite differences in VASP, after a rough warm-up in PBEsol, 4 runs (125 atoms): 1,757 to 11,376 s each on 32 vCPUs (AMD EPYC, Intel Xeon).", "PBEsol relaxation in VASP, after a rough warm-up in PBEsol (125 atoms): 1,572 s on 32 vCPUs (AMD EPYC).", "PBEsol force constants and dipole derivatives by finite differences in VASP, after a rough warm-up in PBEsol, 2 runs (125 atoms): 5,198 to 7,689 s each on 32 vCPUs (AMD EPYC).", "PBEsol Born charges by perturbation theory in VASP, after a rough warm-up in PBEsol (125 atoms): 14,266 s on 32 vCPUs (AMD EPYC)."]}